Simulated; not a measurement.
{"formula": "CsTi2Cl7", "space_group": "P2_1/m", "property": "band gap", "method": {"name": "HSE06, without phonons or spin–orbit coupling", "program": "dft", "known_error": "In our tests on 44 magnetic insulators of 3d metals, HSE06 missed the measured gap, mostly an edge of absorption, by 0.7 eV on average, and was usually too wide."}, "notes": ["Excitations within a partly filled d shell can absorb light far below this gap.", "Coordinates of k are in the reciprocal axes of the conventional cell.", "The remaining notes are on the crystal's structure and ground state.", "r²SCAN+U+rVV10 can choose the wrong magnetic order, or give one to a crystal that really has none.", "A U can give moments to a compound with one d electron that really has none, as it does the metal SrVO₃, and VO₂, whose ions really pair."], "caution": "The crystal's structure or ground state is in some doubt; see the notes after the results.", "structure": {"cell": {"a": 6.27, "b": 11.711, "c": 7.209, "beta": 90.96}, "sites": [["Cs", "2e", 0.0585, 0.25, 0.3627], ["Ti", "4f", 0.4054, 0.1102, 0.8546], ["Cl", "2e", 0.1062, 0.25, 0.8644], ["Cl", "2e", 0.5621, 0.25, 0.6363], ["Cl", "2e", 0.5544, 0.25, 0.0891], ["Cl", "4f", 0.2503, 0.004, 0.6264], ["Cl", "4f", 0.2647, 0.5006, 0.1132]], "relaxed_in": "r²SCAN+U+rVV10 (U = 1.4 eV on Ti)", "starting_structure": "a calculated one from the Materials Project"}, "values": {"band_gap_eV": 2.81, "gap_type": "direct", "valence_top_at": "Γ", "conduction_bottom_at": "Γ", "least_direct_gap_eV": 2.81, "sizes_of_the_largest_moments_within_atomic_spheres_μB": {"Ti": 0.78}}, "ground_state": {"method": "r²SCAN+U+rVV10", "program": "dft", "energy_above_hull_meV_per_atom": 7, "band_gap_eV": 1.9, "magnetic_order": "antiferromagnetic"}, "notes_on_the_results": {"notes": ["The valence bands are as high at the zone-boundary point k = (0.5, 0, −0.5), to within 0.01 eV.", "The remaining notes are on the crystal's structure and ground state.", "The crystal lies 7 meV per atom above another structure of this formula, a measured one (COD 1540763) in space group P2/c."]}, "run_times": {"this_property": ["HSE06 single point with band energies (20 atoms, 18 k-points, bands at 8 k-points, spin-polarised): 80 s on 32 vCPUs (AMD EPYC)."]}}